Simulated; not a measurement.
{"formula": "Sr7CaCo3Fe5O24", "space_group": "Cm", "property": "magnetic moments under pressure", "method": {"name": "r²SCAN+U (U = 2.3 eV on Co and 2.5 eV on Fe), from cells of slightly less and more volume with the shape and atoms relaxed, at 0 K", "program": "dft", "known_error": "In our tests of r²SCAN on three strongly magnetic metals, the net moment's fall with pressure was within 12% of the measured one in two of them, but three times too small in YFe₂, and in 29 crystals whose d ln m/d ln V was 1 or more, another meta-GGA found no magnetic order in half, and typically differed by a factor of two in the rest."}, "notes": ["The remaining notes are on the crystal's structure and ground state.", "r²SCAN+U can choose the wrong magnetic order, or give one to a crystal that really has none."], "caution": "The crystal's structure or ground state is in some doubt; see the notes after the results.", "structure": {"cell": {"a": 10.854, "b": 10.851, "c": 7.692, "beta": 89.98}, "sites": [["Sr", "2a", -0.0051, 0, -0.0001], ["Sr", "2a", -0.0053, 0, 0.4975], ["Sr", "2a", 0.5, 0, 0], ["Sr", "4b", 0.2479, 0.2522, 0.4976], ["Sr", "4b", 0.2475, 0.2526, 0], ["Ca", "2a", 0.5068, 0, 0.4968], ["Co", "2a", 0.2487, 0, 0.2493], ["Co", "4b", 0.4976, 0.2492, 0.2496], ["Fe", "2a", 0.2484, 0, 0.7472], ["Fe", "2a", 0.7471, 0, 0.2495], ["Fe", "2a", 0.7471, 0, 0.7484], ["Fe", "4b", 0.4975, 0.249, 0.748], ["O", "2a", 0.2471, 0, 0.0159], ["O", "2a", 0.2502, 0, 0.482], ["O", "2a", 0.746, 0, 0.5011], ["O", "2a", 0.7456, 0, -0.0031], ["O", "4b", 0.1242, 0.3797, 0.254], ["O", "4b", 0.1221, 0.3775, 0.745], ["O", "4b", 0.115, 0.1329, 0.2502], ["O", "4b", 0.125, 0.1232, 0.7469], ["O", "4b", 0.3712, 0.122, 0.7481], ["O", "4b", 0.3713, 0.3757, 0.749], ["O", "4b", 0.3809, 0.1313, 0.2495], ["O", "4b", 0.3687, 0.3779, 0.2484], ["O", "4b", 0.4987, 0.2493, -0.0116], ["O", "4b", 0.4968, 0.247, 0.5087]], "relaxed_in": "r²SCAN+U (U = 2.3 eV on Co and 2.5 eV on Fe)", "starting_structure": "a calculated one from the Materials Project"}, "values": {"log_moment_slope_with_log_volume": 0.26, "hydrostatic_bulk_modulus_GPa": 150}, "ground_state": {"method": "r²SCAN+U", "program": "dft", "energy_above_hull_meV_per_atom": 33, "magnetic_order": "ferromagnetic"}, "notes_on_the_results": {"notes": ["With 2% less and more volume (steps of 0.02 in ln V), and the shape and atoms relaxed, in the same magnetic order, the pressure changes by +3.18 and −2.82 GPa, which is a bulk modulus of 150 GPa. Each 1% of volume changes a by 0.33%, b by 0.32% and c by 0.35%, and the angles too.", "The integral of the spin density's size, which is 0.78 μB per atom, changes by −0.48% when squeezed and by +0.55% when stretched, so d ln m/d ln V is 0.26. The net moment changes by −0.005 and +0.049 μB per formula unit.", "The remaining notes are on the crystal's structure and ground state.", "The crystal comes out as a metal with its U, which suits insulators: a U favours moments, and an order of charges or orbitals that would open a gap can be missed."]}, "run_times": {"this_property": ["r²SCAN+U relaxation in a fixed cell, 7 runs (40 atoms, 200 k-points, spin-polarised): from 6.9 min (6 steps) to 20 min (9 steps) on 16 vCPUs, summing to 94 min."]}}